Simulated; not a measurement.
{"formula": "Sn2GeS4", "space_group": "P2_1/m", "property": "effective masses", "method": {"name": "r²SCAN+rVV10 without spin–orbit coupling or phonons, as the bare bands' conductivity masses, averaged over each edge's carriers at 300 K", "program": "The DFT code and BoltzTraP2 26.3.1", "known_error": "In our tests against HSE06 with spin–orbit coupling, r²SCAN's mean masses were 8% off for the electrons of 12 semiconductors and 13% off for the holes of nine, which were mostly too light."}, "notes": ["A carrier's mass is the harmonic mean over directions.", "The distance to the next band is the least at one k-point, among the states within 0.1 eV of the edge.", "Coordinates of k are in the reciprocal axes of the conventional cell.", "The remaining notes are on the crystal's structure and ground state.", "The gap in r²SCAN+rVV10 is typically 20 to 30% too narrow, by our tests."], "structure": {"cell": {"a": 6.607, "b": 6.518, "c": 8.371, "beta": 107.05}, "sites": [["Sn", "2e", 0.2164, 0.25, 0.4312], ["Sn", "2e", 0.2767, 0.25, 0.9392], ["Ge", "2e", 0.6954, 0.25, 0.2841], ["S", "2e", 0.874, 0.25, 0.5521], ["S", "2e", 0.9338, 0.25, 0.1452], ["S", "4f", 0.4696, 0.5059, 0.2057]], "relaxed_in": "r²SCAN+rVV10", "starting_structure": "a calculated one from the Alexandria database"}, "values": {"electron_mass_mₑ": 0.38, "electron_masses_by_direction_mₑ": {"at 3° from [101]": 0.2, "along b": 0.36, "at 17° from [10−1]": 4.3}, "electron_density_of_states_mass_mₑ": 0.77, "effective_density_of_conduction_states_at_300_K_per_cm3": 1.7e+19, "conduction_bottom_at": "zone-boundary point k = (0.5, 0, −0.5)", "distance_to_the_next_conduction_band_eV": 0.55, "hole_mass_mₑ": 0.59, "hole_masses_by_direction_mₑ": {"at 17° from the normal to the ab plane": 0.41, "at 17° from a": 0.52, "along b": 1.5}, "hole_density_of_states_mass_mₑ": 0.97, "effective_density_of_valence_states_at_300_K_per_cm3": 2.4e+19, "valence_top_at": "near k = (0.5, 0.17, 0)", "distance_to_the_next_valence_band_eV": 0.33}, "ground_state": {"method": "r²SCAN+rVV10", "program": "dft", "energy_above_hull_meV_per_atom": 56, "magnetic_order": "none"}, "notes_on_the_results": {"notes": ["The remaining notes are on the crystal's structure and ground state.", "Another structure of this formula, one built by analogy with a form of Sn₂SiS₄, in space group P2_1/c, lies 34 meV per atom below the crystal."]}, "run_times": {"this_property": ["r²SCAN+rVV10 single point with band energies, 6 runs (14 atoms, 30 k-points): from 8 s (bands at 53 k-points) to 35 s (bands at 320 k-points) on 16 vCPUs, summing to 98 s.", "r²SCAN+rVV10 single point with band energies (14 atoms, 30 k-points, bands at 1 k-point): 5 s on 4 vCPUs (AMD EPYC).", "BoltzTraP2, band interpolation and Boltzmann transport (14 atoms, 5 bands, 821 irreducible k-points): 21 s on 4 vCPUs (AMD EPYC).", "Together these used 28 vCPU-minutes."]}}